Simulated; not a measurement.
{"formula": "C14H12Cl4Sn", "space_group": "C2/c", "property": "spin–orbit splittings at the band edges", "method": {"name": "r²SCAN with spin–orbit coupling", "program": "dft", "known_error": "In our tests on 11 semiconductors with no atom heavier than tellurium, r²SCAN's split-off energies were typically 5% under the measured ones (in Carrier and Wei, arXiv:cond-mat/0403409), while its gaps are usually too narrow, and its spin splittings have had only one test against measurement (Sakano et al., arXiv:1205.3005)."}, "notes": ["The bands, and so the gap, were made self-consistent with spin–orbit coupling, with no atom moved.", "The crystal has an inversion, which with time reversal keeps every level twofold, so no band's spins are split.", "Coordinates of k are in the reciprocal axes of the conventional cell.", "The remaining notes are on the crystal's structure and ground state.", "In a crystal of molecules, the gap in r²SCAN+rVV10 was typically 35 to 45% narrower than by G₀W₀ in our tests."], "structure": {"cell": {"a": 26.103, "b": 4.684, "c": 13.264, "beta": 112.88}, "sites": [["Sn", "4e", 0, 0.0186, 0.25], ["C", "8f", 0.0712, 0.144, 0.7217], ["C", "8f", 0.1122, 0.2291, 0.141], ["C", "8f", 0.1132, 0.0787, 0.233], ["C", "8f", 0.1516, 0.4356, 0.1485], ["C", "8f", 0.1559, 0.1464, 0.3333], ["C", "8f", 0.1934, 0.4984, 0.2495], ["C", "8f", 0.1956, 0.3528, 0.3424], ["H", "8f", 0.0523, 0.225, 0.6383], ["H", "8f", 0.0796, 0.1795, 0.0623], ["H", "8f", 0.0869, 0.3211, 0.7787], ["H", "8f", 0.1493, 0.4497, 0.5759], ["H", "8f", 0.2242, 0.3392, 0.7567], ["H", "8f", 0.2278, 0.4, 0.4215], ["Cl", "8f", 0.0349, 0.3565, 0.3977], ["Cl", "8f", 0.1604, 0.0351, 0.9509]], "relaxed_in": "r²SCAN+rVV10", "starting_structure": "a measured one from the Crystallography Open Database"}, "values": {"r²SCAN_gap_without_the_coupling_eV": 3.07, "r²SCAN_gap_with_the_coupling_eV": 3.07, "valence_top_at": "near k = (0.17, 0.5, 0)", "conduction_bottom_at": "zone-boundary point k = (1, 0, 0)", "valence_spin_splitting_meV": 0, "valence_spin_splitting_coefficient_α_eV_Å": 0, "conduction_spin_splitting_meV": 0, "conduction_spin_splitting_coefficient_α_eV_Å": 0}, "ground_state": {"method": "r²SCAN+rVV10", "program": "dft", "energy_above_hull_meV_per_atom": 167, "magnetic_order": "none"}, "notes_on_the_results": {"notes": ["Without the coupling, neither edge is a threefold level that lies clear of the other bands, so no split-off energy is given."]}, "run_times": {"this_property": ["r²SCAN single point, 2 runs (62 atoms): 5 s (15 k-points) and 10 s (60 k-points) on 16 vCPUs (AMD EPYC).", "r²SCAN single point with band energies, 2 runs (62 atoms, 15 k-points): 8 s (bands at 20 k-points) and 32 s (bands at 43 k-points) on 16 vCPUs.", "r²SCAN+SOC single point with band energies (62 atoms, 15 k-points, with a search for the band edges over many further k-points): 30 s on 16 vCPUs (AMD EPYC).", "Together these used 23 vCPU-minutes."]}}